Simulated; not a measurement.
{"formula": "Zn2CoTa2O8", "space_group": "C2/c", "property": "effective masses", "method": {"name": "r²SCAN+U without spin–orbit coupling or phonons, as the bare bands' conductivity masses, averaged over each edge's carriers at 300 K", "program": "The DFT code and BoltzTraP2 26.3.1"}, "notes": ["A carrier's mass is the harmonic mean over directions.", "The distance to the next band is the least at one k-point, among the states within 0.1 eV of the edge.", "A density-of-states mass is that of one band with both spins which would hold as many carriers.", "The moments are held in their order, which a real crystal may have lost at 300 K. Another order, even of nearly the same energy, can halve or double a heavy mass.", "These masses can depend strongly on the U, and with the same U two codes differed by a quarter in one of our tests. Real carriers in such a crystal may hop as small polarons, which are left out.", "Coordinates of k are in the reciprocal axes of the conventional cell.", "The remaining notes are on the crystal's structure and ground state.", "In our tests on oxides, the gap in r²SCAN with a U missed measured ones by 0.5 eV on average, and was about as often too wide as too narrow.", "r²SCAN+U can choose the wrong magnetic order, or give one to a crystal that really has none."], "caution": "Some of these results are doubtful; see the notes after them.", "structure": {"cell": {"a": 19.023, "b": 5.884, "c": 5.216, "beta": 90.1}, "sites": [["Zn", "8f", 0.2197, 0.1536, 0.2643], ["Co", "4e", 0, 0.1431, 0.25], ["Ta", "8f", 0.1145, 0.3401, 0.7622], ["O", "8f", 0.0583, 0.1244, 0.9111], ["O", "8f", 0.0691, 0.3862, 0.4259], ["O", "8f", 0.1793, 0.398, 0.0611], ["O", "8f", 0.1929, 0.1459, 0.6339]], "relaxed_in": "r²SCAN+U (U = 2.3 eV on Co)", "starting_structure": "a calculated one from the Materials Project"}, "values": {"electron_mass_mₑ": 4.2, "electron_masses_by_direction_mₑ": {"at 24° from [101]": 2.7, "at 35° from [10−1]": 4.0, "along b": 10}, "electron_density_of_states_mass_mₑ": 5.1, "effective_density_of_conduction_states_at_300_K_per_cm3": 2.9e+20, "conduction_bottom_at": "near k = (0.06, 0.23, −0.4)", "distance_to_the_next_conduction_band_of_its_spin_eV": 0.0, "distance_to_the_conduction_bottom_of_the_other_spin_eV": 0.37, "hole_mass_mₑ": 6.2, "hole_masses_by_direction_mₑ": {"at 4° from c": 4.1, "along b": 4.8, "at 4° from the normal to the bc plane": 32}, "hole_density_of_states_mass_mₑ": 3.4, "effective_density_of_valence_states_at_300_K_per_cm3": 1.5e+20, "valence_top_at": "Γ", "distance_to_the_next_valence_band_of_its_spin_eV": 0.1, "distance_to_the_valence_top_of_the_other_spin_eV": 0.31}, "ground_state": {"method": "r²SCAN+U", "program": "dft", "energy_above_hull_meV_per_atom": 12, "magnetic_order": "ferromagnetic", "kind_of_order_is_decided_in_this_method": false}, "notes_on_the_results": {"notes": ["The remaining notes are on the crystal's structure and ground state.", "The magnetic order is undecided, since the lowest states are too close to rank with confidence.", "The gap depends on the order: in r²SCAN+U and on the same k-points, another state, with opposed spins and no net moment, has a gap that is 0.10 eV wider."], "on_the_method": {"known_error": "We have no test on magnets or on bands as narrow as its electrons' and holes', whose masses depend strongly on the functional and the U, and whose real carriers often hop as small polarons."}}, "run_times": {"this_property": ["r²SCAN+U single point with band energies, 7 runs (26 atoms, 160 k-points, spin-polarised): from 27 s (bands at 1 k-point) to 2.1 min (bands at 320 k-points) on 16 vCPUs (AMD EPYC), summing to 7.9 min.", "BoltzTraP2, band interpolation and Boltzmann transport (26 atoms, 13 bands, 514 irreducible k-points): 40 s on 4 vCPUs (AMD EPYC).", "Together these used 2.2 vCPU-hours."]}}